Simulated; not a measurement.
{"material": "amorphous Ga₂₆Sb₂₀Te₅₄", "family": "selector and phase-change alloys", "design": {"base": "Te", "second": "Sb", "second_percent": 20, "third": "Ga", "third_percent": 26, "fourth": null, "fourth_percent": 0}, "nominal_atomic_percent": {"Ga": 26.0, "Sb": 20.0, "Te": 54.0}, "method": "One cell of this glass, which learned potentials quenched from the melt and DFT then relaxed. One cell's values scatter about the glass's. The melts were cooled under a load, which was chosen to bring six trial glasses near their measured densities. So fast a quench leaves more disorder than a real glass has, and the composition may really crystallise or unmix. VASP then calculated the cells in r²SCAN+rVV10 at one k-point, without spin. A cell counts as relaxed if no force is over 0.15 eV/Å. A learned potential proposes how the ions follow a strain or a field, and directions in which it slides are pinned. That can leave one cell's modulus a fifth too high. The moduli are Voigt's averages, an upper bound. Neighbours are counted within 0.4 Å of the sum of their covalent radii but not across four-membered rings, and their means are over the atoms. The mean bond length averages each kind of bond's median. The formation energy is from the elements' crystals and molecules, whose runs had their own cutoff and k-meshes, with no correction. The electrons' responses are plain r²SCAN's. The spectrum is of independent electrons on a finer mesh, with the empty bands raised by HSE06's shift. Tauc's line is fitted where α is 100,000 to 400,000 per cm. The index is at 1550 nm, from that spectrum alone. The index leaves out the defects' absorption, below the Tauc gap or under 0.25 eV in r²SCAN. A nearly gapless cell's index can be a fifth from the others'.", "check_against_measurements": {"summary": "Against measurements on chalcogenide films and glasses, this method's mean error, and its root-mean-square error in a change, were: density 3% low and 4% (32 cases, and 1 with no value); Young's modulus 14% low and 20% (32 cases); index 7% high and 11% (18 cases); dielectric constant κ 4% high and 24% (8 cases, and 2 with no value); Tauc gap 22% low and 29% (27 cases). Over amorphous materials of all sorts, they were 1% high and 2% for 50 bond lengths, and 1% high and 13% for 53 coordination numbers. Between like materials the Tauc gap did no better than predicting no change. There were too few cases to judge dielectric constant κ. No formation energy or thermal conductivity was compared.", "properties": {"density": {"bar": "met", "least_change_taken_as_resolved": "10%"}, "Young's modulus": {"bar": "missed, with an error in a change of 20%, against a bar of 13% and 44% for predicting no change", "least_change_taken_as_resolved": "22%"}, "refractive index": {"bar": "missed, with an error in a change of 11%, against a bar of 3.5% and 22% for predicting no change", "least_change_taken_as_resolved": "13%"}, "mean bond length": {"bar": "missed, with an error in a change of 2.7% among films, against a bar of 2% and 22% for predicting no change", "least_change_taken_as_resolved": "4%"}, "mean coordination number": {"bar": "missed, with an error in a change of 13% (15% among films), against a bar of 10% and 69% for predicting no change", "least_change_taken_as_resolved": "17%"}}, "failed": {"Tauc gap, between like materials": "an error in a change of 29%, against a bar of 9% and 24% for predicting no change"}}, "atoms_in_the_cell": {"Ga": 26, "Sb": 20, "Te": 54}, "density_g_per_cm3": 5.575, "youngs_modulus_gpa": 28.423, "mean_coordination": 3.02, "mean_bond_length_angstrom": 2.731, "formation_energy_ev_per_atom": -0.168, "bulk_modulus_gpa": 20.593, "shear_modulus_gpa": 11.191, "failures": [], "structure_from_the_learned_potential": {"cubic_cell_side_angstrom": 14.859, "positions_angstrom": {"Ga": [[10.747, 12.028, 10.283], [11.246, 4.346, 12.93], [0.201, 13.416, 8.928], [5.437, 8.601, 3.077], [10.229, 12.727, 13.523], [9.701, 14.628, 4.141], [0.805, 8.107, 10.54], [10.618, 1.119, 0.594], [5.027, 5.236, 5.317], [14.533, 5.618, 14.747], [6.867, 0.964, 1.253], [7.257, 4.591, 8.376], [2.937, 6.215, 8.528], [11.777, 14.191, 6.877], [5.246, 2.356, 11.8], [12.436, 6.531, 3.22], [6.374, 3.308, 4.816], [10.181, 6.468, 10.054], [6.993, 5.123, 12.563], [2.077, 9.597, 14.139], [2.731, 5.422, 13.027], [6.215, 8.539, 14.397], [8.731, 11.62, 6.728], [5.371, 13.413, 3.911], [8.649, 8.178, 4.441], [5.117, 12.631, 7.858]], "Sb": [[9.458, 7.648, 12.423], [8.641, 9.576, 0.066], [13.477, 13.122, 11.874], [0.399, 4.682, 5.449], [11.818, 10.813, 3.526], [1.894, 11.376, 9.445], [1.565, 0.757, 12.737], [5.908, 14.799, 12.64], [0.62, 14.37, 6.36], [4.621, 1.166, 4.779], [10.921, 4.845, 6.13], [7.362, 14.196, 10.264], [12.479, 2.752, 4.76], [0.594, 9.195, 8.114], [3.064, 0.296, 9.201], [3.569, 2.512, 2.43], [13.813, 6.215, 10.675], [3.623, 12.375, 2.1], [0.521, 8.909, 2.749], [5.956, 11.707, 10.223]], "Te": [[11.242, 13.456, 0.912], [6.211, 7.667, 5.469], [2.737, 5.599, 4.052], [14.568, 14.074, 14.256], [10.102, 2.183, 3.11], [0.638, 10.261, 12.023], [3.063, 2.739, 10.515], [4.504, 10.512, 14.127], [1.932, 7.049, 0.154], [4.681, 4.395, 7.8], [12.194, 13.757, 4.325], [3.577, 13.463, 11.601], [0.899, 1.398, 2.449], [12.432, 8.554, 1.663], [3.274, 9.957, 3.723], [2.727, 12.372, 6.676], [2.351, 1.783, 6.482], [5.581, 6.748, 1.317], [12.78, 1.666, 7.43], [14.683, 0.781, 10.453], [7.77, 11.906, 13.625], [9.093, 5.394, 14.158], [3.232, 7.056, 11.026], [0.514, 10.96, 0.87], [12.177, 8.011, 9.34], [0.713, 4.838, 8.286], [9.827, 5.892, 3.695], [0.643, 3.848, 13.03], [5.738, 0.417, 8.143], [12.387, 2.272, 13.957], [6.638, 7.641, 11.863], [8.384, 3.016, 6.54], [12.615, 6.717, 13.286], [4.91, 4.087, 13.836], [8.368, 1.459, 14.061], [7.721, 13.73, 2.62], [9.117, 14.253, 6.769], [12.603, 12.15, 8.317], [1.252, 13.646, 3.291], [4.351, 0.371, 0.701], [10.836, 14.418, 11.495], [6.254, 11.529, 5.761], [8.289, 6.936, 8.339], [8.679, 10.681, 9.244], [11.651, 10.747, 12.444], [6.855, 3.336, 2.285], [7.516, 3.309, 10.718], [13.38, 6.835, 5.659], [10.399, 9.655, 5.875], [3.14, 8.431, 7.25], [14.309, 10.591, 4.808], [11.061, 4.035, 10.356], [7.705, 10.061, 2.789], [13.779, 4.566, 2.158]]}}, "structure_relaxed_by_dft": {"cubic_cell_side_angstrom": 14.914, "positions_angstrom": {"Ga": [[10.793, 12.056, 10.325], [11.302, 4.283, 12.931], [0.218, 13.583, 8.902], [5.405, 8.666, 3.109], [10.234, 12.739, 13.582], [9.765, 14.685, 4.141], [0.737, 8.144, 10.597], [10.684, 1.095, 0.58], [5.09, 5.281, 5.329], [14.541, 5.583, 14.771], [6.934, 0.943, 1.255], [7.253, 4.596, 8.44], [3.007, 6.331, 8.604], [11.803, 14.129, 6.909], [5.202, 2.383, 11.851], [12.527, 6.56, 3.212], [6.367, 3.291, 4.823], [10.228, 6.439, 10.074], [6.986, 5.088, 12.621], [1.964, 9.584, 14.197], [2.722, 5.494, 13.063], [6.149, 8.527, 14.434], [8.804, 11.652, 6.667], [5.402, 13.501, 3.94], [8.648, 8.178, 4.411], [5.245, 12.64, 7.872]], "Sb": [[9.491, 7.612, 12.453], [8.616, 9.517, 0.044], [13.529, 13.021, 11.931], [0.45, 4.727, 5.482], [11.864, 10.783, 3.485], [1.899, 11.497, 9.431], [1.585, 0.656, 12.807], [5.817, 14.847, 12.709], [0.328, 14.831, 6.406], [4.557, 1.23, 4.741], [10.834, 4.928, 6.14], [7.357, 14.298, 10.36], [12.502, 2.854, 4.743], [0.659, 9.242, 8.137], [3.015, 0.349, 9.125], [3.569, 2.616, 2.4], [13.883, 6.17, 10.718], [3.64, 12.453, 2.069], [0.653, 8.981, 2.913], [6.152, 11.692, 10.221]], "Te": [[11.304, 13.491, 0.898], [6.256, 7.741, 5.491], [2.759, 5.655, 4.086], [14.652, 13.966, 14.305], [10.171, 2.199, 3.111], [0.549, 10.296, 12.096], [3.007, 2.741, 10.586], [4.407, 10.428, 14.016], [1.857, 7.047, 0.172], [4.7, 4.475, 7.839], [12.246, 13.794, 4.35], [3.481, 13.561, 11.611], [0.978, 1.352, 2.384], [12.593, 8.594, 1.644], [3.307, 10.144, 3.866], [2.835, 12.586, 6.847], [2.338, 1.956, 6.536], [5.541, 6.778, 1.375], [12.926, 1.596, 7.403], [14.675, 0.755, 10.597], [7.781, 11.92, 13.735], [9.13, 5.324, 14.177], [3.23, 7.197, 11.102], [0.634, 11.028, 0.999], [12.211, 8.005, 9.395], [0.802, 4.889, 8.317], [9.865, 5.933, 3.633], [0.662, 3.883, 13.052], [5.756, 0.434, 8.219], [12.47, 2.232, 14.004], [6.671, 7.602, 11.894], [8.389, 3.025, 6.581], [12.624, 6.688, 13.323], [4.877, 4.115, 13.902], [8.445, 1.387, 14.097], [7.78, 13.781, 2.665], [9.181, 14.289, 6.785], [12.685, 12.128, 8.377], [1.57, 13.832, 3.53], [4.394, 0.415, 0.673], [10.887, 14.414, 11.56], [6.351, 11.589, 5.741], [8.347, 6.908, 8.334], [8.736, 10.725, 9.217], [11.635, 10.734, 12.49], [6.984, 3.304, 2.314], [7.49, 3.275, 10.763], [13.405, 6.864, 5.67], [10.407, 9.621, 5.868], [3.226, 8.514, 7.268], [14.314, 10.71, 4.818], [11.036, 3.971, 10.348], [7.734, 10.055, 2.743], [13.774, 4.534, 2.149]]}}, "run_times": ["melt and quench on a learned NEP in LAMMPS, and an anneal on PET-MAD-S 1.6, 6 runs (100 atoms): 860 to 1,133 s each on 4 vCPUs (AMD EPYC).", "r²SCAN+rVV10 relaxation in VASP, 6 runs (100 atoms): 649 to 1,509 s each on 16 vCPUs (AMD EPYC).", "r²SCAN response to a field in VASP, 4 runs (100 atoms): 1,220 to 4,271 s each on 16 vCPUs (Intel Xeon).", "r²SCAN+rVV10 elastic constants in VASP, 6 runs (100 atoms): 759 to 1,024 s each on 16 vCPUs (AMD EPYC, Intel Xeon).", "HSE06 levels in VASP, 4 runs (100 atoms): 206 to 268 s each on 16 vCPUs (AMD EPYC, Intel Xeon).", "r²SCAN optical spectrum in VASP, 4 runs (100 atoms): 413 to 1,109 s each on 16 vCPUs (AMD EPYC, Intel Xeon).", "r²SCAN+rVV10 force constants in VASP, 3 runs (100 atoms): 617 to 746 s each on 16 vCPUs (AMD EPYC, Intel Xeon)."]}